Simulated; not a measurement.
{"formula": "Ta6FeRu", "space_group": "I4/mmm", "property": "magnetic ground state among collinear orders", "method": {"name": "r²SCAN", "program": "dft", "known_error": "On metals of V to Ni other than oxides and halides in our tests, it told rightly whether a magnet has a net moment or is an antiferromagnet in 82 of 96, made strong magnets' net moments 14% too large on average, and gave moments to 13 of 22 that have no magnetic order. Its competing phases and elements may have used any of our builds. Put on one zero, their energies agreed within 0.13 meV per atom in nine of ten, but about one magnetic run in fifty ended in another state."}, "notes": ["The moments are spins alone, and a site's is that within a sphere whose radius is about 0.4 of its atom's shortest bond.", "A label such as Ta2 counts that element's sites, in the structure's order.", "The values with spin–orbit coupling rest on a further run, with no atom moved and the spins started along c. All the others leave it out.", "r²SCAN puts the magnetic metals Cr, Fe and Co too low in energy beside many of their compounds, so one that has been made can seem unstable, most of all where that element is among its competing phases.", "Plain r²SCAN's moments in the antiferromagnetic metals that we tested were about right where the measured ones are large, but 1 to 2 μB too high where those are about 2 μB or less. Plain r²SCAN also gives moments, small or large, to many metals that have no magnetic order."], "caution": "Some of these results are doubtful; see the notes after them.", "values": {"magnetic_order": "antiferromagnetic", "kind_of_order_is_decided_in_this_method": true, "net_moment_μB_per_formula_unit": 0.0, "site_moments_μB": {"Ta2": [0.14, -0.14], "Fe": [1.91, -1.91], "Ru": [0.18, -0.18]}, "with_spin_orbit": {"sizes_of_spin_moments_μB": {"Fe": 1.91, "Ru": 0.18}}, "without_it_on_the_same_k_points": {"sizes_of_spin_moments_μB": {"Fe": 1.91, "Ru": 0.18}}, "list_of_orders": [{"order": "the ground state's order (spins opposed in none of the Fe–Fe pairs at 4.51 Å and all at 7.27 Å)", "energy_meV_per_magnetic_atom": -23}, {"order": "parallel spins", "energy_meV_per_magnetic_atom": 0}, {"order": "spins opposed in all of the Fe–Fe pairs at 4.51 Å and half at 7.27 Å", "energy_meV_per_magnetic_atom": 25}, {"order": "spins opposed in half of the Fe–Fe pairs at 4.51 Å and half at 7.27 Å", "energy_meV_per_magnetic_atom": 119}]}, "structure": {"cell": {"a": 4.512, "c": 13.041}, "sites": [["Ta", "4e", 0, 0, 0.2491], ["Ta", "8g", 0, 0.5, 0.1188], ["Fe", "2a", 0, 0, 0], ["Ru", "2b", 0, 0, 0.5]], "relaxed_in": "r²SCAN", "starting_structure": "a calculated one from the Alexandria database"}, "ground_state": {"method": "r²SCAN", "program": "dft", "energy_above_hull_meV_per_atom": 38}, "notes_on_the_results": {"notes": ["By their coarse meshes of k-points, the list's energies can be several meV off.", "Spins are parallel out to 6.38 Å, and opposed in all of the Fe–Fe pairs at 7.26 Å and in none at 9.02 Å. The spins form alternating (001) layers, 6.5 Å apart.", "This is the lowest state found from nine collinear starts. The list's distances and energies, per Fe, are from rougher runs with fewer k-points, on the structure relaxed from parallel spins. With the two compared states relaxed and with the full k-points, this state lies 21 meV per Fe below parallel spins. The list leaves out the state without moments, which lies at +281."]}}